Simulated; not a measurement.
{"formula": "NbRh3", "space_group": "Pm-3m", "property": "the elastic constants, and the bulk, shear and Young's moduli, in a hybrid", "method": {"name": "small strains in a hybrid, starting from the crystal as relaxed in r²SCANh", "program": "dft", "run_in": "r²SCANh", "as_run": ["The DFT code strained the relaxed crystal in r²SCANh. Its stresses are corrected for a coarse k-mesh by runs of r²SCAN. r²SCAN has next to no gap there, so that correction is rough. With unscreened exchange a metal's shear constants may be further off."], "in_general": "The crystal is strained slightly along each independent direction, in the hybrid that relaxed it and its own magnetic order. Each cell's atoms are relaxed on a coarse k-mesh, and r²SCAN's change of stress on a fine one corrects for that, except in a magnetic or correlated insulator, or where a strain nearly closes r²SCAN's gap. The moduli are Hill's means at 0 K. The DFT code relaxes the crystal and each strained cell's atoms, and gives the stresses. Our own scripts combine them and fit the constants."}, "caution": "Some of these results are doubtful; see the notes after them.", "structure": {"cell": {"a": 3.853}, "sites": [["Nb", "1a", 0, 0, 0], ["Rh", "3c", 0, 0.5, 0.5]], "relaxed_in": "r²SCANh", "starting_structure": "a measured one from the Crystallography Open Database"}, "values": {"bulk_modulus_in_GPa": 286, "shear_modulus_in_GPa": 168, "Young's_modulus_in_GPa": 422}, "notes_on_the_results": {"notes": ["The DFT code strained the relaxed crystal in r²SCANh. Its stresses are corrected for a coarse k-mesh by runs of r²SCAN. r²SCAN has next to no gap there, so that correction is rough. With unscreened exchange a metal's shear constants may be further off.", "Elastic constants in GPa (atoms relaxed under strains of about 2%): C₁₁ = 457, C₁₂ = 200, C₄₄ = 202.", "A polycrystal, by Hill's mean: bulk modulus 286 GPa, shear modulus 168 GPa, Young's modulus 422 GPa, Poisson's ratio 0.25.", "With 686 k-points on the coarse mesh in place of 500, the bulk and shear moduli are 286 and 170 GPa, and single strains' stiffnesses move by up to 2%.", "Held at the hybrid's lattice and not its own, and with its atoms relaxed, r²SCAN gives a bulk modulus of 288 GPa and a shear modulus of 164 GPa."], "on_the_method": {"caveats": ["With 686 k-points on the coarse mesh in place of 500, the bulk and shear moduli are 286 and 170 GPa, and single strains' stiffnesses move by up to 2%."]}}, "run_times": {"this_calculation": ["r²SCAN relaxation in a fixed cell for the elastic constants, 3 runs (4 atoms, 19×19×19 k-mesh, 1 step): 4 to 24 s each on 16 vCPUs, summing to 41 s.", "r²SCANh relaxation in a fixed cell for the elastic constants, 2 runs (4 atoms, 500 k-points, 1 step): 75 to 92 s each on 16 vCPUs (Intel Xeon).", "r²SCAN single point for the elastic constants, 4 runs (4 atoms): from 4 s (686 k-points) to 6 s (500 k-points) on 4 vCPUs, summing to 19 s.", "r²SCAN single point for the elastic constants, 2 runs (4 atoms, 19×19×19 k-mesh): 17 s each on 16 vCPUs (AMD EPYC).", "r²SCANh single point for the elastic constants, 2 runs (4 atoms, 686 k-points): 45 to 66 s each on 16 vCPUs.", "Together these used 95 vCPU-minutes."]}}